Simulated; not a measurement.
{"formula": "Ba2V2OSe2F2", "space_group": "I4/mmm", "property": "magnetocrystalline anisotropy and orbital moments", "method": {"name": "r²SCAN with spin–orbit coupling, in the projected form, by second variation, without the spins' canting", "program": "dft", "known_error": "On insulators with first-row d³ or high-spin d⁵ ions in our tests, it missed the measured anisotropy by up to 0.35 meV per magnetic atom. On eight of those in the DFT code, second variation missed by up to 0.13 meV, which was half of that crystal's measured value, and gave the wrong sign for one with a tiny anisotropy. r²SCAN has no unique form for spins that can tilt. On 60 random magnets with small cells, in the DFT code but with older PAW data and coarser k-meshes, the spin–orbit part in its multicollinear form, which we trust less, differed from the projected form's by a median of 21%, and had the other sign for 6."}, "notes": ["These values belong to the calculated collinear order, which may well not be the real one, and another order would have others.", "In the calculated order, spins are opposed in all of the V–V pairs at 2.99 Å and in none at 4.22 Å. The real crystal's pattern can be another.", "The anisotropy is for 0 K, and includes the dipolar energy. We haven't tested the orbital moments against measurements.", "The remaining notes are on the crystal's structure and ground state.", "r²SCAN can choose the wrong magnetic order, or give one to a crystal that really has none."], "caution": "Some of these results are doubtful; see the notes after them.", "structure": {"cell": {"a": 4.222, "c": 19.277}, "sites": [["Ba", "4e", 0, 0, 0.1686], ["V", "4c", 0, 0.5, 0], ["O", "2a", 0, 0, 0], ["Se", "4e", 0, 0, 0.4113], ["F", "4d", 0, 0.5, 0.25]], "relaxed_in": "r²SCAN", "starting_structure": "a calculated one from the Open Quantum Materials Database"}, "values": {"anisotropy_constant_MJ_per_m3": 0.13, "anisotropy_energy_meV_per_magnetic_atom": 0.071, "easy_axis": "c", "direction_is_clear_of_the_known_error": false, "orbital_moments_μB": {"spins along c": {"V": -0.019}, "spins along a": {"V": -0.018}}}, "ground_state": {"method": "r²SCAN", "program": "dft", "energy_above_hull_meV_per_atom": 2, "magnetic_order": "antiferromagnetic"}, "notes_on_the_results": {"notes": ["Spin–orbit coupling is added to the collinear state by second variation. In r²SCAN the spin moments within atomic spheres are V ±2.03 μB. Without spin–orbit coupling, and on a rough k-mesh, the gap is about 0.6 eV.", "The easy axis comes out as c. Spins at right angles to it, along a, cost 0.071 meV per magnetic atom more, so K = 0.133 MJ/m³. In our tests on insulators semilocal functionals have missed by as much as this K, so which direction is easiest is in some doubt.", "In meV per magnetic atom, the energy along a less that along c is made of +0.046 from spin–orbit coupling in second variation and +0.025 from the dipolar fields between the atoms (without a sample's shape). Half the change in each element's spin–orbit energy is Ba +0.001, V +0.034, O +0.002, Se +0.009, F +0.000. That splits what two elements cause together equally between them, and would add up to the first part if second order were exact.", "Orbital moments are means over a site's atoms, projected on orthogonalised (Löwdin) atomic orbitals, in second variation, and positive where parallel to the atom's spin.", "The dipolar part is summed over the spin density of the run without spin–orbit coupling. It leaves out each atom's field on itself, taking an atom to be all the points that lie nearest to it. With touching spheres as the atoms, it would be +0.034 meV per magnetic atom, in place of +0.025.", "In its projected form, r²SCAN sees the spin density only along the direction that is being tested, so a tilt of the spins away from that direction has no exchange field. Symmetry lets the spins cant when they lie along some of these directions. The projected form leaves out the energy of that canting, which can exceed the whole anisotropy, and reverse its sign. Second variation in the multicollinear form, which includes canting but can also give an ion a false anisotropy, above all one of spin ½, would make the whole energy along a less that along c +0.084 meV per magnetic atom, in place of +0.071.", "The finest k-mesh has 1,176 points, with a smearing of 0.05 eV. The directions are compared by their free energies at that smearing. The PAW data and the cutoff, of 627 eV, are the defaults of the DFT code.", "The remaining notes are on the crystal's structure and ground state.", "Without a U, the gap in r²SCAN of a compound with moments on an open d shell can be several times too narrow."]}, "run_times": {"this_property": ["r²SCAN single point (9 atoms, 147 k-points, spin-polarised): 40 s on 4 vCPUs (Intel Xeon).", "NumPy and SciPy, dipolar sum over the spin density: 11 s on 4 vCPUs (Intel Xeon).", "r²SCAN single point with force-theorem magnetic anisotropy, continued from the converged state, 2 runs (9 atoms, 147 k-points, 1,176-point k-mesh for the non-self-consistent bands, spin-polarised): 5.8 to 6.8 min each on 4 vCPUs (Intel Xeon).", "Together these used 54 vCPU-minutes."]}}